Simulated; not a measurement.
{"formula": "Bi4In9Ga3S24", "space_group": "Pm", "property": "Bader charges", "method": {"name": "r²SCAN+rVV10, with Bader's analysis of the density", "program": "our DFT code", "known_error": "In our tests on over 100 crystals, our DFT code's and VASP's mean charges of an element differed by 0.01 e in the median, and by about 0.3 e at most, in perchlorates, where our DFT code's match a calculation with all the electrons."}, "notes": ["Sites are numbered by element in the order of the structure's list, and are given only where an element's atoms differ by 0.05 e or more.", "A Bader charge is not an oxidation state: in a salt it's usually smaller, and in an alloy it also counts how the atoms share the space.", "Our own script averages the atoms' charges, and gives any maximum of the density on a bond between two like atoms of a non-metal or metalloid to those atoms.", "The values leave out spin–orbit coupling.", "The remaining notes are on the crystal's structure and ground state.", "Without spin–orbit coupling, the gap in r²SCAN+rVV10 of a compound of Pb, Bi or Po can be far wider than the real one, as it is in PbTe and Bi₂Te₃.", "With spin–orbit coupling a gap in r²SCAN+rVV10 is usually too narrow, so it needn't be nearer the real one than the gap without."], "caution": "The crystal's structure or ground state is in some doubt; see the notes after the results.", "values": {"mean_charges_e": {"Bi": 1.36, "In": 1.43, "Ga": 1.32, "S": -0.93}, "charges_of_unlike_sites_e": {"In1": 1.45, "In2": 1.44, "In3": 1.33, "In4": 1.45, "In5": 1.44, "In6": 1.44, "In7": 1.45, "In8": 1.44, "In9": 1.45, "S1": -0.81, "S2": -0.9, "S3": -1.0, "S4": -0.9, "S5": -0.99, "S6": -0.96, "S7": -0.81, "S8": -0.91, "S9": -1.0, "S10": -0.89, "S11": -0.98, "S12": -0.96, "S13": -1.01, "S14": -0.91, "S15": -0.83, "S16": -0.96, "S17": -0.98, "S18": -0.9, "S19": -1.01, "S20": -0.91, "S21": -0.82, "S22": -0.96, "S23": -0.98, "S24": -0.9}, "mean_basin_volumes_Å3": {"Bi": 22.4, "In": 15.4, "Ga": 13.0, "S": 27.6}}, "structure": {"cell": {"a": 12.345, "b": 3.821, "c": 20.075, "beta": 96.37}, "sites": [["Bi", "1a", 0, 0, 0], ["Bi", "1a", 0.5055, 0, 0.4981], ["Bi", "1b", 0.19, 0.5, 0.4059], ["Bi", "1b", 0.6837, 0.5, 0.9066], ["In", "1a", 0.1959, 0, 0.5736], ["In", "1a", 0.2139, 0, 0.1772], ["In", "1a", 0.2768, 0, 0.7919], ["In", "1a", 0.6892, 0, 0.074], ["In", "1a", 0.7188, 0, 0.6741], ["In", "1b", 0.4852, 0.5, 0.7256], ["In", "1b", 0.5025, 0.5, 0.3315], ["In", "1b", 0.9775, 0.5, 0.2276], ["In", "1b", 0.9936, 0.5, 0.8331], ["Ga", "1a", 0.7731, 0, 0.2853], ["Ga", "1b", 0.4179, 0.5, 0.1193], ["Ga", "1b", 0.9257, 0.5, 0.6195], ["S", "1a", 0.0764, 0, 0.459], ["S", "1a", 0.0806, 0, 0.7744], ["S", "1a", 0.1045, 0, 0.28], ["S", "1a", 0.3338, 0, 0.0719], ["S", "1a", 0.3509, 0, 0.6789], ["S", "1a", 0.3803, 0, 0.381], ["S", "1a", 0.5708, 0, 0.9598], ["S", "1a", 0.5903, 0, 0.2731], ["S", "1a", 0.6117, 0, 0.7779], ["S", "1a", 0.843, 0, 0.5712], ["S", "1a", 0.8417, 0, 0.1814], ["S", "1a", 0.8733, 0, 0.8833], ["S", "1b", 0.0864, 0.5, 0.1245], ["S", "1b", 0.1087, 0.5, 0.633], ["S", "1b", 0.1142, 0.5, 0.9469], ["S", "1b", 0.3159, 0.5, 0.522], ["S", "1b", 0.3494, 0.5, 0.2231], ["S", "1b", 0.3825, 0.5, 0.8399], ["S", "1b", 0.5923, 0.5, 0.6216], ["S", "1b", 0.6007, 0.5, 0.1318], ["S", "1b", 0.6205, 0.5, 0.4459], ["S", "1b", 0.8105, 0.5, 0.0232], ["S", "1b", 0.8514, 0.5, 0.7216], ["S", "1b", 0.8573, 0.5, 0.3325]], "relaxed_in": "r²SCAN+rVV10", "starting_structure": "a calculated one from the Materials Project"}, "ground_state": {"method": "r²SCAN+rVV10", "program": "our DFT code", "energy_above_hull_meV_per_atom": 2, "magnetic_order": "none"}, "notes_on_the_results": {"notes": ["The remaining notes are on the crystal's structure and ground state.", "The ground state's band edges weren't searched for again with spin–orbit coupling, so its gap with that may be too wide."]}, "run_times": {"this_property": ["Our DFT code, r²SCAN+rVV10 single point with Bader charges (40 atoms, 42 k-points): 64 s on 16 vCPUs (AMD EPYC)."]}}